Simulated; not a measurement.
{"formula": "NaBF4", "space_group": "Cmcm", "property": "relaxed structure and ground state", "method": {"name": "r²SCAN0", "program": "dft", "in_general": "The crystal is relaxed with density functional theory in a plane-wave PAW code, using r²SCAN0, a hybrid of r²SCAN with a quarter of exact exchange, with spin. DFT starts from a learned potential's guess (PET-MAD or PET-OMat) where that lies near the starting structure, and from the starting structure too where the guess goes far. A few collinear magnetic orders are tried wherever a moment survives, and the relaxation keeps the starting symmetry unless such an order lowers it. All this is at 0 K, for perfectly ordered crystals, without zero-point energy, spin–orbit coupling, a Hubbard U or long-range dispersion forces. Here r²SCAN relaxes each crystal first and searches its magnetic orders. r²SCAN0 then relaxes it again on a coarser k-mesh, and its energy is corrected to the usual mesh by the change that r²SCAN shows between the two. In HSE06, where we tested it, that leaves an error of about 2 meV per atom in an insulator, and up to 20 in a metal. Where both functionals give a crystal no moments and a gap of over 0.15 eV, and r²SCAN shows that the coarser mesh displaces its structure, that is corrected in the same way."}, "values": {"volume_Å3_per_atom": 11.47, "density_g_per_cm3": 2.65, "formation_energy_eV_per_atom": -3.274, "band_gap_eV": 11.95, "least_direct_gap_eV": 12.21, "magnetic_order": "none"}, "structure": {"cell": {"a": 6.742, "b": 6.069, "c": 6.727}, "sites": [["Na", "4c", 0, 0.1474, 0.25], ["B", "4c", 0, 0.6523, 0.25], ["F", "8f", 0, 0.2129, 0.5826], ["F", "8g", 0.1674, 0.5191, 0.25]], "relaxed_in": "r²SCAN0", "starting_structure": "a measured one from the Crystallography Open Database", "before_relaxation": {"space_group": "Cmcm", "cell": {"a": 6.837, "b": 6.262, "c": 6.792}, "sites": [["Na", "4c", 0, 0.1552, 0.25], ["B", "4c", 0, 0.6608, 0.25], ["F", "8f", 0, 0.208, 0.5846], ["F", "8g", 0.1644, 0.5312, 0.25]]}}, "measured": ["Measured at an unlisted temperature: a = 6.837 Å, b = 6.262 Å and c = 6.792 Å (Brunton, Acta Crystallographica B, 1968; COD 9007507). The relaxed volume is 5.3% smaller. In the measured cell, the relaxed fractional coordinates put every atom within 0.08 Å of its measured place."], "notes_on_the_results": {"notes": ["Relaxed NaBF₄: space group Cmcm, 12 atoms in the primitive cell, 11.47 Å³ per atom, 2.65 g/cm³", "Neighbours: Na has 8 F at 2.27 to 2.52 Å. B has 4 F at 1.39 Å. F1 has 1 B at 1.39 Å and 2 Na at 2.27 and 2.46 Å. F2 has 1 B at 1.39 Å and 2 Na at 2.37 and 2.52 Å. The shortest Na–Na distance is 3.81 Å.", "Formation energy: −3.274 eV per atom, from bcc Na (space group Im-3m), α-rhombohedral B (space group R-3m) and F₂ molecules.", "Magnetism: no moments.", "r²SCAN had relaxed the crystal to 11.62 Å³ per atom.", "Band gap (r²SCAN0): 11.95 eV, indirect, from the zone-boundary point k = (1, 0, 0) to Γ. The least direct gap is 12.21 eV, at Γ. On this structure r²SCAN's gap is 9.18 eV, and its least direct gap is 9.44 eV. Here k is in the reciprocal axes of the conventional cell."]}, "run_times": {"this_calculation": ["r²SCAN single point, 4 runs (12 atoms): from 5 s (32 k-points) to 12 s (256 k-points) on 4 vCPUs, summing to 33 s.", "r²SCAN relaxation (12 atoms, 72 k-points, 6 steps): 10 s on 4 vCPUs (AMD EPYC).", "r²SCAN0 relaxation (12 atoms, 32 k-points, 6 steps): 29 s on 16 vCPUs (AMD EPYC).", "r²SCAN single point with band energies, 2 runs (12 atoms, 72 k-points): 6 s (bands at 16 k-points) and 12 s (bands at 100 k-points) on 4 vCPUs (Intel Xeon).", "r²SCAN0 single point with band energies (12 atoms, 32 k-points, bands at 1 k-point): 12 s on 16 vCPUs (AMD EPYC).", "Together these used 15 vCPU-minutes."]}}